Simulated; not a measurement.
{"formula": "V(SH)S", "space_group": "P2_1/m", "property": "relaxed structure and formation energy", "method": {"name": "r²SCAN+rVV10", "program": "dft", "known_error": "On layered crystals in our tests, it missed measured formation enthalpies by 0.08 eV per atom and volumes by 1.9% on average. Its competing phases and elements may have used any of our builds. Put on one zero, their energies agreed within 0.13 meV per atom in nine of ten, but about one magnetic run in fifty ended in another state."}, "notes": ["A learned potential took the relaxation's first steps, and DFT finished it. No distortion of lower symmetry was looked for, except any that an order of spins or orbitals brings, so the crystal may be unstable against one.", "The hull is built from a list of measured and predicted phases of these elements, in the same method. Most of those were relaxed by a learned potential and then loosely by DFT, which in a few left the potential's cell as it was.", "In our tests the cohesive energies of 22 transition metals missed by 0.4 eV per atom on average, and a compound carries its elements' errors in proportion.", "The formation energy leaves out zero-point energy, which matters with so much hydrogen.", "A label such as S1 counts that element's sites, in the structure's order.", "The formation energy is relative to bcc V, H₂ molecules and orthorhombic S₈.", "Our list of phases has no other structure of this formula, so none was compared.", "Its gap is called direct or indirect in the zone of the magnetic cell, which is twice as large as the crystal's primitive cell and folds its bands.", "Without a U, the gap in r²SCAN+rVV10 of a compound with moments on an open d shell can be several times too narrow.", "r²SCAN+rVV10 can choose the wrong magnetic order, or give one to a crystal that really has none."], "caution": "Some of these results are doubtful; see the notes after them.", "structure": {"cell": {"a": 5.965, "b": 3.564, "c": 6.568, "beta": 106.8}, "sites": [["V", "2e", 0.2061, 0.25, 0.005], ["H", "2e", 0.7241, 0.25, 0.3976], ["S", "2e", 0.6429, 0.25, 0.1808], ["S", "2e", 0.8408, 0.25, 0.765]], "relaxed_in": "r²SCAN+rVV10", "before_relaxation": {"source": "a calculated one from the Alexandria database", "space_group": "P2_1/m", "cell": {"a": 5.842, "b": 3.27, "c": 6.604, "beta": 104.68}, "sites": [["V", "2e", 0.1926, 0.25, 0.0121], ["H", "2e", 0.7265, 0.25, 0.3914], ["S", "2e", 0.6311, 0.25, 0.1773], ["S", "2e", 0.85, 0.25, 0.7486]]}}, "values": {"formation_energy_eV_per_atom": -0.831, "energy_above_hull_meV_per_atom": 19, "cohesive_energy_eV_per_atom": 4.19, "band_gap_eV": 0.81, "gap_is_direct": false, "least_direct_gap_eV": 0.85, "density_g_per_cm3": 2.88, "volume_Å3_per_atom": 16.71, "magnetic_order": "antiferromagnetic", "kind_of_order_is_decided_in_this_method": false, "net_moment_μB_per_formula_unit": 0.0, "dimensions_of_bonding": 2, "is_polar": false, "nearest_neighbours_Å": {"H–S": 1.37, "V–S": 2.29}, "neighbours": {"V": "6 S at 2.29 to 2.53 Å and 2 V at 3.02 Å [VS₆ octahedron, uneven bonds, angles 76 to 100°]", "H": "1 S at 1.37 Å, facing 1 S at 2.31 Å (S–H···S 177°)", "S1": "1 H at 1.37 Å and 3 V (2 at 2.47 and 1 at 2.53 Å)", "S2": "3 V (1 at 2.29 and 2 at 2.40 Å)"}, "lowest_mixture_of_other_formulas": [{"formula": "V5S8", "space_group": "C2/m", "share_of_atoms": 0.406, "formation_energy_eV_per_atom": -1.218, "structure_is_from": "the Materials Project"}, {"formula": "H2S", "space_group": "Pbcm", "share_of_atoms": 0.375, "formation_energy_eV_per_atom": -0.175, "structure_is_from": "the Materials Project"}, {"formula": "V3S4", "space_group": "C2/m", "share_of_atoms": 0.219, "formation_energy_eV_per_atom": -1.323, "structure_is_from": "the Materials Project"}], "energy_above_that_mixture_meV_per_atom": 19}, "notes_on_the_results": {"notes": ["The lowest orders lie so close that the rougher and the final runs rank them differently, so the kind of order isn't decided.", "In a separate calculation of its elastic constants at 0 K, a strain lowered the structure's energy, so it came out mechanically unstable. These values are for it undistorted.", "Through its 6 S, V shares edges with 6 V.", "The strongest bonds, judged by their lengths, form layers, and the shortest contact between those is H–S at 2.31 Å. Between atoms other than H it is S–S at 3.67 Å."]}, "run_times": {"relaxation_and_ground_state": ["The learned potential PET-OMat, first guess at the structure, which DFT may not use (8 atoms): 10 s on 4 vCPUs (Intel Xeon).", "r²SCAN+rVV10 single point, 2 runs (8 atoms): 4 s (280 k-points, light settings) and 6 s (72 k-points, spin-polarised) on 4 vCPUs (AMD EPYC).", "r²SCAN+rVV10 single point, 35 runs (spin-polarised, light settings): from 4 s (8 atoms, 288 k-points) to 11 s (16 atoms, 150 k-points) on 16 vCPUs (AMD EPYC), summing to 4.0 min.", "r²SCAN+rVV10 relaxation, 17 runs (spin-polarised): from 8 s (8 atoms, 320 k-points, 2 steps) to 58 s (16 atoms, 384 k-points, 4 steps) on 16 vCPUs, summing to 6.4 min.", "r²SCAN+rVV10 single point with band energies, 3 runs (16 atoms, 160 k-points, spin-polarised): from 10 s (bands at 10 k-points) to 21 s (bands at 146 k-points) on 16 vCPUs (AMD EPYC), summing to 47 s.", "Together these used 3.0 vCPU-hours."]}}